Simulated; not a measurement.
{"formula": "NaCaHoH6", "space_group": "P-6", "property": "relaxed structure and formation energy", "method": {"name": "r²SCAN", "program": "our DFT code", "known_error": "On compounds of trivalent lanthanides with 4f in the core in our tests, it missed measured volumes by 1.5% and five formation enthalpies by 0.1 eV per atom on average. Its competing phases and elements may have used any of our builds. Put on one zero, their energies agreed within 0.13 meV per atom in nine of ten, but about one magnetic run in fifty ended in another state."}, "notes": ["A learned potential took the relaxation's first steps, and DFT finished it. No distortion of lower symmetry was looked for, except any that an order of spins or orbitals brings, so the crystal may be unstable against one.", "The hull is built from a list of measured and predicted phases of these elements, in the same method. Most of those were relaxed by a learned potential and then loosely by DFT, which in a few left the potential's cell as it was.", "The formation energy leaves out zero-point energy, which matters with so much hydrogen.", "A label such as H1 counts that element's sites, in the structure's order.", "The formation energy is relative to bcc Na, fcc Ca, hcp Ho (taken without spin, though weak 5d moments would lower that metal by about 20 meV per atom in r²SCAN with 4f frozen) and H₂ molecules.", "Our list of phases has no other structure of this formula, so none was compared.", "Ho is calculated as trivalent, with its 4f electrons held in the core, so their moment and levels are left out. Its PAW file is pslibrary's, regenerated with an added f projector that was set by agreement with VASP.", "Holding 4f in the core leaves false steps in formation energy from one lanthanide to the next. The energy above the hull mostly cancels these steps. A frozen 4f shell overstates the lanthanides' contraction. In our r²SCAN tests against measured cells, insulators' volumes were typically 2% too large with Pr or Nd and 1 to 2% too small with Dy to Tm, against 0.5% too large with Y, La or Lu.", "The gap in r²SCAN is usually too narrow, but the 4f levels that are left out, above all Pr's and Tb's, can really lie inside a wide gap, and make the real one narrower still."], "caution": "Some of these results are doubtful; see the notes after them.", "values": {"formation_energy_eV_per_atom": -0.627, "energy_above_hull_meV_per_atom": 0, "band_gap_eV": 3.65, "gap_is_direct": false, "least_direct_gap_eV": 4.13, "density_g_per_cm3": 3.87, "volume_Å3_per_atom": 11.15, "magnetic_order_without_4f_moments": "none", "dimensions_of_bonding": 3, "is_polar": false, "nearest_neighbours_Å": {"Ho–H": 2.21, "Na–H": 2.23, "Ca–H": 2.29}, "neighbours": {"Na": "9 H (3 at 2.23 and 6 at 2.63 Å)", "Ca": "9 H (3 at 2.29 and 6 at 2.38 Å) [CaH₉ tricapped trigonal prism]", "Ho": "9 H at 2.21 Å", "H1": "2 Ho at 2.21 Å, 1 Na at 2.23 Å and 1 Ca at 2.29 Å", "H2": "1 Ho at 2.21 Å, 2 Ca at 2.38 Å and 2 Na at 2.63 Å"}, "shortest_distances_of_other_pairs_Å": {"Na–Ca": 3.34, "Na–Na": 3.46, "Ca–Ca": 3.46, "Ho–Ho": 3.46, "Na–Ho": 3.76, "Ca–Ho": 3.76}, "lowest_mixture_of_other_formulas": [{"formula": "HoH3", "space_group": "P-3c1", "share_of_atoms": 0.444, "formation_energy_eV_per_atom": -0.728, "structure_is_from": "the Materials Project"}, {"formula": "CaH2", "space_group": "Pnma", "share_of_atoms": 0.333, "formation_energy_eV_per_atom": -0.673, "structure_is_from": "the Materials Project"}, {"formula": "NaH", "space_group": "Fm-3m", "share_of_atoms": 0.222, "formation_energy_eV_per_atom": -0.288, "structure_is_from": "the Materials Project"}], "energy_above_that_mixture_meV_per_atom": -15}, "structure": {"cell": {"a": 5.791, "c": 3.456}, "sites": [["Na", "1a", 0, 0, 0], ["Ca", "1c", "1/3", "2/3", 0], ["Ho", "1f", "2/3", "1/3", 0.5], ["H", "3j", 0.4255, 0.0996, 0], ["H", "3k", 0.0656, 0.6954, 0.5]], "relaxed_in": "r²SCAN", "before_relaxation": {"source": "a calculated one, made by putting other elements into a structure from the Materials Project or the Crystallography Open Database and relaxing it with the learned potential PET-OMat", "space_group": "P3", "cell": {"a": 5.797, "c": 3.501}, "sites": [["Na", "1a", 0, 0, 0], ["Ca", "1b", "1/3", "2/3", 0.1472], ["Ho", "1c", "2/3", "1/3", 0.6401], ["H", "3d", 0.0672, 0.6865, 0.6442], ["H", "3d", 0.421, 0.1027, 0.1413]]}}, "notes_on_the_results": {"notes": ["The crystal's relaxation moved far from the starting structure.", "The crystal's relaxation began in space group P3 with 9 atoms in the primitive cell, and ended within 0.03 Å of the higher symmetry of space group P-6.", "Through its 9 H, Na shares faces with 2 Na and 3 Ca, edges with 6 Ho, and corners with 6 Ca. Through its 9 H, Ca shares faces with 3 Na and 2 Ca, edges with 6 Ho, and corners with 6 Na. Through its 9 H, Ho shares faces with 2 Ho, and edges with 6 Na and 6 Ca.", "The relaxed crystal is itself among the listed phases, one from our own calculations.", "No moments survive from a start with parallel spins.", "The band gap is indirect, from M to a point near k = (0.33, 0.33, 0.32). The least direct gap lies at M. Here k is in the reciprocal axes of the conventional cell."]}, "run_times": {"relaxation_and_ground_state": ["Our DFT code, r²SCAN single point (9 atoms, 112 k-points, spin-polarised): 8 s on 4 vCPUs (Intel Xeon).", "Our DFT code, r²SCAN relaxation, 2 runs (9 atoms, 112 k-points): 9 s (6 steps) and 13 s (5 steps) on 4 vCPUs (Intel Xeon).", "Our DFT code, r²SCAN relaxation (9 atoms, 384 k-points, 2 steps): 7 s on 16 vCPUs (Intel Xeon).", "Our DFT code, r²SCAN single point with band energies, 3 runs (9 atoms, 112 k-points): from 5 s (bands at 7 k-points) to 8 s (bands at 93 k-points) on 4 vCPUs (Intel Xeon), summing to 20 s.", "Together these used 5.2 vCPU-minutes."]}}